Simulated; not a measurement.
{"formula": "La3Pt8Sn", "space_group": "R3m", "property": "plasma frequency and Fermi velocity", "method": {"name": "r²SCAN", "program": "The DFT code and BoltzTraP2 26.3.1", "known_error": "In our tests on 28 metals, its plasma frequencies missed the measured ones by 13% in the median and were mostly too high, most of all in the magnets Fe and FeSn, at 1.7 and 2.6 times the measured."}, "notes": ["BoltzTraP2 interpolated the bands from 266 irreducible k-points. The sums over the Fermi surface are at 300 K, without spin–orbit coupling. The plasma frequency is Drude's, unscreened. All electrons are taken to have one mean free path λ, which isn't calculated. Correlations that make electrons heavier are left out."], "values": {"plasma_frequency_eV": 2.68, "rms_fermi_velocity_1e5_m_per_s": 3.02, "resistivity_times_mean_free_path_1e-16_ohm_m2": 22.7, "lowest_plasma_frequency_eV": 2.33, "highest_plasma_frequency_eV": 2.84, "resistivity_times_mean_free_path_along_best_axis_1e-16_ohm_m2": 20.6, "resistivity_times_mean_free_path_along_worst_axis_1e-16_ohm_m2": 28.4}, "structure": {"cell": {"a": 5.542, "c": 26.847}, "sites": [["La", "3a", 0, 0, 0], ["La", "3a", 0, 0, 0.1304], ["La", "3a", 0, 0, 0.5202], ["Pt", "3a", 0, 0, 0.3179], ["Pt", "3a", 0, 0, 0.8192], ["Pt", "9b", 0.1639, 0.8361, 0.4042], ["Pt", "9b", 0.1684, 0.8316, 0.9013], ["Sn", "3a", 0, 0, 0.6522]], "relaxed_in": "r²SCAN", "starting_structure": "a calculated one from the Alexandria database"}, "ground_state": {"method": "r²SCAN", "program": "dft", "energy_above_hull_meV_per_atom": 46, "magnetic_order": "none"}, "notes_on_the_results": {"notes": ["The plasma frequency is 2.84 eV in the ab plane and 2.33 along c, with a root mean square of 2.68. On their own k-mesh, these sums have 0.60 states per eV and atom at the Fermi level.", "The resistivity times λ is 20.6 × 10⁻¹⁶ Ω m² in the ab plane and 28.4 along c, with a harmonic mean of 22.7."]}, "run_times": {"this_property": ["r²SCAN single point with band energies (12 atoms, 196 k-points, bands at 42 k-points): 34 s on 4 vCPUs (AMD EPYC).", "r²SCAN single point with band energies, 4 runs (12 atoms, 196 k-points): from 18 s (bands at 98 k-points) to 45 s (bands at 320 k-points) on 16 vCPUs (AMD EPYC), summing to 2.4 min.", "BoltzTraP2, band interpolation and Boltzmann transport, 3 runs (12 atoms, 7 bands): from 3 s (98 irreducible k-points) to 4 s (266 irreducible k-points) on 4 vCPUs (AMD EPYC), summing to 11 s.", "Together these used 42 vCPU-minutes."]}}